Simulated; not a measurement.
{"formula": "V2Pd5Au5", "space_group": "P-1", "property": "magnetic ground state among collinear orders", "method": {"name": "r²SCAN", "program": "dft", "known_error": "On metals of V to Ni other than oxides and halides in our tests, it told rightly whether a magnet has a net moment or is an antiferromagnet in 82 of 96, made strong magnets' net moments 14% too large on average, and gave moments to 13 of 22 that have no magnetic order. Its competing phases and elements may have used any of our builds. Put on one zero, their energies agreed within 0.13 meV per atom in nine of ten, but about one magnetic run in fifty ended in another state."}, "notes": ["The moments are spins alone, and a site's is that within a sphere whose radius is about 0.4 of its atom's shortest bond.", "A label such as Pd2 counts that element's sites, in the structure's order.", "The values with spin–orbit coupling rest on a further run, with no atom moved and the spins started along c. All the others leave it out.", "Plain r²SCAN's moments in the antiferromagnetic metals that we tested were about right where the measured ones are large, but 1 to 2 μB too high where those are about 2 μB or less. Plain r²SCAN also gives moments, small or large, to many metals that have no magnetic order."], "caution": "Some of these results are doubtful; see the notes after them.", "values": {"magnetic_order": "antiferromagnetic", "kind_of_order_is_decided_in_this_method": true, "net_moment_μB_per_formula_unit": 0.0, "site_moments_μB": {"V": [2.15, -2.15], "Pd2": [0.06, -0.06]}, "with_spin_orbit": {"sizes_of_spin_moments_μB": {"V": 2.13}}, "without_it_on_the_same_k_points": {"sizes_of_spin_moments_μB": {"V": 2.15}}, "list_of_orders": [{"order": "the ground state's order (spins opposed in none of the V–V pairs at 4.78 Å, all at 4.87 Å, half at 4.90 Å and all at 4.99 Å)", "energy_meV_per_magnetic_atom": -31}, {"order": "spins opposed in all of the V–V pairs at 4.78 Å, all at 4.87 Å, half at 4.90 Å and all at 4.99 Å", "energy_meV_per_magnetic_atom": -30}, {"order": "spins opposed in all of the V–V pairs at 4.78 Å, none at 4.87 Å, all at 4.90 Å and all at 4.99 Å", "energy_meV_per_magnetic_atom": -27}, {"order": "spins opposed in all of the V–V pairs at 4.78 Å, none at 4.87 Å, all at 4.90 Å and none at 4.99 Å", "energy_meV_per_magnetic_atom": -26}, {"order": "parallel spins", "energy_meV_per_magnetic_atom": 0}]}, "structure": {"cell": {"a": 4.881, "b": 4.894, "c": 9.343, "alpha": 94.9, "beta": 94.75, "gamma": 119.7}, "sites": [["V", "2i", 0.4101, 0.0743, 0.2567], ["Pd", "1a", 0, 0, 0], ["Pd", "2i", 0.1717, 0.8375, 0.4964], ["Pd", "2i", 0.2561, 0.2502, 0.7485], ["Au", "1h", 0.5, 0.5, 0.5], ["Au", "2i", 0.0781, 0.4114, 0.2516], ["Au", "2i", 0.3394, 0.6716, 0.9971]], "relaxed_in": "r²SCAN", "starting_structure": "a calculated one from the Alexandria database"}, "ground_state": {"method": "r²SCAN", "program": "dft", "energy_above_hull_meV_per_atom": 24}, "notes_on_the_results": {"notes": ["By their coarse meshes of k-points, the list's energies can be several meV off.", "Spins are parallel out to 4.74 Å, and opposed in half of the V–V pairs at 4.89 Å and in all at 4.91 Å. The spins form (1 0 −1) layers 1.2 to 2.8 Å apart, two up and two down.", "This is the lowest state found from 17 collinear starts. The list's distances and energies, per V, are from rougher runs with fewer k-points, on the structure relaxed from parallel spins. With the two compared states relaxed and with the full k-points, this state lies 33 meV per V below parallel spins. The list leaves out further states, from −21 up."]}}